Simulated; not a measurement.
{"formula": "Tl2HgSnSe4", "space_group": "I-42m", "property": "surface energy and band edges", "of": {"face": "(3 1 0)", "terminations": ["Se, with 2 Tl at 0.51 Å, Se at 0.89 Å and HgSn at 1.78 Å beneath it as cut", "Se, with Se at 0.89 Å and HgSn at 1.78 Å beneath it as cut"]}, "method": {"name": "r²SCAN+rVV10 on a slab", "program": "dft"}, "notes": ["The cut isn't flat, but goes round some atoms.", "The cut breaks 18.2 Tl–Se (3.37 to 3.50 Å) bonds per nm², for the two new faces together.", "The slab's two sides differ, so its energy and stress are their means, and any pair of numbers is in the order of the terminations.", "The slab is bare and stoichiometric. A learned potential (PET-OMat) chose its cut.", "The values leave out spin–orbit coupling.", "The remaining notes are on the crystal's structure and ground state.", "Without spin–orbit coupling, a narrow gap in r²SCAN+rVV10 of a compound of Sb, Te, Hg or Tl can be too wide as well as too narrow."], "caution": "Some of these results are doubtful; see the notes after them.", "values": {"mean_surface_energy_J_per_m2": null, "ionisation_energy_eV": null, "electron_affinity_eV": null}, "structure": {"cell": {"a": 8.029, "c": 6.931}, "sites": [["Tl", "4c", 0, 0.5, 0], ["Hg", "2a", 0, 0, 0], ["Sn", "2b", 0, 0, 0.5], ["Se", "8i", 0.1749, 0.1749, 0.2681]], "relaxed_in": "r²SCAN+rVV10", "starting_structure": "a calculated one from the Materials Project", "slab": {"atoms": 56, "thickness_A": 17.8, "surface_cell": {"a": 6.93, "b": 13.16, "gamma": 105.3}}}, "ground_state": {"method": "r²SCAN+rVV10", "program": "dft", "energy_above_hull_meV_per_atom": 0, "magnetic_order": "none"}, "notes_on_the_results": {"notes": ["As cut, the slab seems to have an electric field inside, from a polar cut or from charge that passes between its sides, and it wasn't relaxed. Another termination of this face needn't have one. Such a field tilts a slab's levels, and makes its energy depend on its thickness. So its figures are unreliable, and none is given as a value."], "on_the_method": {"known_error": "None applies, since it gives no value."}}, "run_times": {"this_property": ["The learned potential PET-OMat, first guess at the structure, which DFT may not use (8 atoms): 7 s on 4 vCPUs (AMD EPYC).", "The learned potential PET-OMat, screening and relaxations of candidate slabs, 4 runs (at most 128 atoms): from 65 s (1 face) to 6.2 min (12 faces) on 16 vCPUs (AMD EPYC), summing to 14 min.", "r²SCAN+rVV10 relaxation in a fixed cell, 2 runs (24 atoms, cell with vacuum): 27 s (12 k-points, 5 steps) and 66 s (16 k-points, 6 steps) on 16 vCPUs (AMD EPYC).", "r²SCAN+rVV10 single point, 3 runs (cell with vacuum): from 23 s (24 atoms, 20 k-points) to 2.4 min (56 atoms, 15 k-points) on 16 vCPUs (AMD EPYC), summing to 3.4 min.", "r²SCAN+rVV10 single point, 4 runs (8 atoms): from 22 s (150 k-points) to 3.0 min (1,040 k-points) on 4 vCPUs, summing to 4.8 min.", "r²SCAN+rVV10 single point (56 atoms, 40 k-points, cell with vacuum): 9 s on one H100 GPU.", "r²SCAN+rVV10 relaxation in a fixed cell (32 atoms, 16 k-points, cell with vacuum, 6 steps): 1.9 min on 4 vCPUs (AMD EPYC 9R45).", "r²SCAN+rVV10 relaxation in a fixed cell (40 atoms, 12 k-points, cell with vacuum, 6 steps): 63 s on 16 vCPUs (Intel Xeon).", "r²SCAN+rVV10 single point, 7 runs: from 24 s (32 atoms, 25 k-points, cell with vacuum) to 7.3 min (64 atoms, 35 k-points, cell with vacuum) on 16 vCPUs, summing to 24 min.", "r²SCAN+rVV10 single point, 3 runs: from 17 s (24 atoms, 6 k-points, cell with vacuum) to 28 s (24 atoms, 9 k-points, cell with vacuum) on 4 vCPUs (AMD EPYC), summing to 65 s.", "r²SCAN+rVV10 single point with band energies, 2 runs: 4 s (8 atoms, 4×4×4 k-mesh, bands at 1 k-point) and 3.6 min (32 atoms, 25 k-points, bands at 20 k-points, cell with vacuum) on 4 vCPUs.", "r²SCAN+rVV10 single point with band energies (40 atoms, 20 k-points, bands at 16 k-points, cell with vacuum): 96 s on 16 vCPUs (Intel Xeon).", "HSE06 single point with band energies (8 atoms, 4×4×4 k-mesh, bands at 2 k-points): 45 s on 16 vCPUs (AMD EPYC).", "HSE06 single point, 2 runs (24 atoms, cell with vacuum): 2.0 min (9 k-points) and 2.1 min (6 k-points) on 16 vCPUs (Intel Xeon).", "r²SCAN+rVV10 single point with band energies (8 atoms, 5×5×5 k-mesh, bands at 1 k-point): 14 s on 4 vCPUs (Intel Xeon Platinum 8488C).", "Together these used 14 vCPU-hours and 9 s of an H100.", "These runs were for 5 cuts of its faces together."]}}